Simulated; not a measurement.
{"formula": "CsRhS2", "space_group": "R-3m", "property": "Bader charges", "method": {"name": "r²SCAN, with Bader's analysis of the density", "program": "our DFT code", "known_error": "In our tests on over 100 crystals, our DFT code's and VASP's mean charges of an element differed by 0.01 e in the median, and by about 0.3 e at most, in perchlorates, where our DFT code's match a calculation with all the electrons."}, "notes": ["A Bader charge is not an oxidation state: in a salt it's usually smaller, and in an alloy it also counts how the atoms share the space.", "Our own script averages the atoms' charges, and gives any maximum of the density on a bond between two like atoms of a non-metal or metalloid to those atoms.", "The remaining notes are on the crystal's structure and ground state.", "The gap in r²SCAN is typically 20 to 30% too narrow, by our tests."], "values": {"mean_charges_e": {"Cs": 0.77, "Rh": 0.59, "S": -0.68}, "mean_basin_volumes_Å3": {"Cs": 30.7, "Rh": 15.5, "S": 21.8}}, "structure": {"cell": {"a": 3.746, "c": 22.156}, "sites": [["Cs", "3a", 0, 0, 0], ["Rh", "3b", 0, 0, 0.5], ["S", "6c", 0, 0, 0.2168]], "relaxed_in": "r²SCAN", "starting_structure": "a calculated one, made by putting other elements into a structure from the Materials Project or the Crystallography Open Database and relaxing it with the learned potential PET-OMat"}, "ground_state": {"method": "r²SCAN", "program": "our DFT code", "energy_above_hull_meV_per_atom": 17, "magnetic_order": "none"}, "run_times": {"this_property": ["Our DFT code, r²SCAN single point with Bader charges (4 atoms, 400 k-points): 7 s on 4 vCPUs (Intel Xeon)."]}}